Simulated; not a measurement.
{"formula": "Ca2Pd5SnGe2", "space_group": "P4/mbm", "property": "optical response and colour of a metal", "method": {"name": "r²SCAN", "program": "dft", "known_error": "In our tests on 21 metals, its reflectance near 633 nm missed the measured one by 4 percentage points in the median, but by 19 to 28 in copper, TiN and AuAl₂, and in an earlier test by 38 in VN."}, "notes": ["The spectrum is that of independent particles, without local fields or spin–orbit coupling. The free electrons' damping isn't calculated, but taken as 0.1 eV. The transitions between bands are smeared by 0.1 eV, and their lifetimes, which would smooth peaks and dips, are left out.", "A reflectance is a flat surface's at normal incidence, and the colour is that of its mirror reflection in daylight. They and ε are means over polarisations. The film is free-standing and has that mean ε, and the sunlight is AM1.5G. The sphere is far smaller than the wavelength, and a value for a range is a mean over photon energy.", "The lowest plasmon is taken as the first energy at which ε₁ rises through zero with an ε₂ under 2, or under 5 if that zero is sharp. The strongest peak of energy loss can lie far higher. Over 8 eV ε₁ often grazes zero, so the plasmon can be many eV wide, and another zero could have counted. Its energy hasn't been tested against measurement."], "structure": {"cell": {"a": 10.254, "c": 3.51}, "sites": [["Ca", "4g", 0.1744, 0.6744, 0], ["Pd", "2c", 0, 0.5, 0.5], ["Pd", "8j", 0.0615, 0.2052, 0.5], ["Sn", "2a", 0, 0, 0], ["Ge", "4g", 0.375, 0.875, 0]], "relaxed_in": "r²SCAN", "starting_structure": "a calculated one from the Alexandria database"}, "values": {"unscreened_plasma_energy_of_free_electrons_eV": 3.97, "least_unscreened_plasma_energy_over_polarisations_eV": 3.11, "polarisation_of_plasmon_and_onset": "along c", "lowest_plasmon_eV": 11.38, "interband_onset_eV": null, "reflectance_percent": {"450 nm": 45, "550 nm": 51, "633 nm": 61, "650 nm": 61}, "permittivity_at_633_nm": {"ε1": -8.2, "ε2": 13}, "interband_ε2": {"0.5 eV": 81, "0.75 eV": 61, "1 eV": 34, "1.25 eV": 25, "1.5 eV": 16, "2 eV": 12, "3 eV": 7.7, "5 eV": 6.6}, "plasmonic_quality_−ε1/ε2_at_633_nm": 0.64, "colour_CIELAB": {"L*": 78, "a*": 5, "b*": 8, "C*": 10}, "sunlight_absorbed_by_an_opaque_piece_percent": 37, "daylight_through_a_10_nm_film_percent": 41, "width_of_hyperbolic_range_eV": 0.0, "absorption_of_a_small_sphere_in_water_um2_per_um3": {"400 to 700 nm": 26, "700 to 1350 nm": 5.7}, "mean_interband_ε2_from_800_to_2500_nm": 41}, "ground_state": {"method": "r²SCAN", "program": "dft", "energy_above_hull_meV_per_atom": 80, "magnetic_order": "none"}, "notes_on_the_results": {"notes": ["The free electrons' plasma energy is 3.97 eV (3.1 across c and 5.3 along c). The plasmon is given for light polarised along c, where the crystal conducts best. That polarisation's ε₁ first rises through zero at 4.00 eV, but with an ε₂ of 6.0 that is too damped to count as a plasmon. The lowest zero that is sharp, or has little loss, is the plasmon at 11.38 eV.", "For light polarised along c, the ε₂ of the transitions between bands is already over 1 at 0.3 eV, the lowest energy that is looked at, so no onset is given. A clear window, in which it stays under 1 just above the plasmon, is looked for only where the plasmon lies under 5 eV.", "At 633 nm, by axis, ε is −5.8 + 10i across c and −13 + 19i along c. Depending on the polarisation, it reflects 58% across c and 69% along c, a contrast of 11 points.", "The absorption of a small sphere of it in water has no strong, clear peak between 0.5 and 5 eV, but rises to 65 μm² per μm³ by 5 eV. The sphere's plasmon needs ε₁ near −3.5 and a small ε₂.", "From 2.37 eV to 3.99 eV, ε₁ is negative for one polarisation and positive for another, and that is the widest of several such stretches. But to count as hyperbolic it has to be larger in size than ε₂ in both, and no such range is 0.05 eV wide. Within that stretch it comes nearest at 2.92 eV, where ε is 2.5 + 8.5i across c and −4.3 + 5.0i along c."]}, "run_times": {"this_property": ["r²SCAN single point with independent-particle optics (20 atoms, 162 k-points, 332 bands, k·p interpolation between the k-points): 7.8 min on 4 vCPUs (Intel Xeon)."]}}